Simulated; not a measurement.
{"formula": "KAgHfCl6", "space_group": "P-31c", "property": "relaxed structure and formation energy", "method": {"name": "r²SCAN+rVV10", "program": "dft"}, "notes": ["A learned potential took the relaxation's first steps, and DFT finished it. No distortion of lower symmetry was looked for, except any that an order of spins or orbitals brings, so the crystal may be unstable against one.", "The values with spin–orbit coupling rest on a further run, with no atom moved. All the others leave it out.", "The hull is built from a list of measured and predicted phases of these elements, in the same method. Most of those were relaxed by a learned potential and then loosely by DFT, which in a few left the potential's cell as it was.", "In our tests the cohesive energies of 22 transition metals missed by 0.4 eV per atom on average, and a compound carries its elements' errors in proportion.", "The formation energy is relative to bcc K, fcc Ag, hcp Hf and Cl₂ molecules.", "Our list of phases has no other structure of this formula, so none was compared.", "r²SCAN+rVV10 puts Cu's and Ag's filled d levels too high, so such a compound's gap is typically 1 to 2 eV too narrow, and can close."], "structure": {"cell": {"a": 6.834, "c": 12.708}, "sites": [["K", "2b", 0, 0, 0], ["Ag", "2c", "1/3", "2/3", 0.25], ["Hf", "2d", "2/3", "1/3", 0.25], ["Cl", "12i", 0.0316, 0.3847, 0.6373]], "relaxed_in": "r²SCAN+rVV10", "before_relaxation": {"source": "a calculated one from the Alexandria database", "space_group": "P-31c", "cell": {"a": 6.955, "c": 13.376}, "sites": [["K", "2b", 0, 0, 0], ["Ag", "2c", "1/3", "2/3", 0.25], ["Hf", "2d", "2/3", "1/3", 0.25], ["Cl", "12i", 0.0359, 0.3874, 0.6426]]}}, "values": {"formation_energy_eV_per_atom": -1.889, "energy_above_hull_meV_per_atom": 31, "cohesive_energy_eV_per_atom": 3.96, "band_gap_eV": 3.29, "gap_is_direct": true, "least_direct_gap_eV": 3.29, "density_g_per_cm3": 3.48, "volume_Å3_per_atom": 28.56, "magnetic_order": "none", "formation_energy_with_spin_orbit_eV_per_atom": -1.887, "band_gap_with_spin_orbit_eV": 3.21, "least_direct_gap_with_spin_orbit_eV": 3.21, "dimensions_of_bonding": 3, "is_polar": false, "nearest_neighbours_Å": {"Hf–Cl": 2.46, "Ag–Cl": 2.74, "K–Cl": 3.07}, "neighbours": {"K": "6 Cl at 3.07 Å [KCl₆ octahedron]", "Ag": "6 Cl at 2.74 Å [AgCl₆ octahedron, angles 76 to 95°]", "Hf": "6 Cl at 2.46 Å [HfCl₆ octahedron, angles 87 to 94°]", "Cl": "1 Hf at 2.46 Å, 1 Ag at 2.74 Å (Hf–Cl–Ag 99°) and 1 K at 3.07 Å"}, "shortest_distances_of_other_pairs_Å": {"Ag–Hf": 3.95}, "lowest_mixture_of_other_formulas": [{"formula": "Ag2HfCl6", "space_group": "P2_1/c", "share_of_atoms": 0.5, "formation_energy_eV_per_atom": -1.516, "structure_is_from": "Alexandria"}, {"formula": "K2HfCl6", "space_group": "P2_1/c", "share_of_atoms": 0.5, "formation_energy_eV_per_atom": -2.324, "structure_is_from": "Alexandria"}], "energy_above_that_mixture_meV_per_atom": 31}, "notes_on_the_results": {"notes": ["Through its 6 Cl, Ag shares edges with 3 Hf. Through its 6 Cl, Hf shares edges with 3 Ag. That count leaves out K.", "No moments survive from a start with parallel spins.", "The band gap is direct, at Γ."], "on_the_method": {"known_error": "On compounds with a large volume per atom in our tests, it missed measured formation enthalpies by 0.06 eV per atom and volumes by 1.7% on average. Its competing phases and elements may have used any of our builds. Put on one zero, their energies agreed within 0.13 meV per atom in nine of ten, but about one magnetic run in fifty ended in another state."}}, "run_times": {"relaxation_and_ground_state": ["The learned potential PET-MAD, first guess at the structure, which DFT may not use (18 atoms): 10 s on 4 vCPUs (AMD EPYC).", "r²SCAN+rVV10 single point, 3 runs (18 atoms): from 16 s (18 k-points) to 25 s (32 k-points, spin-polarised) on 4 vCPUs (Intel Xeon), summing to 63 s.", "r²SCAN+rVV10 relaxation (18 atoms, 32 k-points, 6 steps): 11 s on 16 vCPUs (Intel Xeon).", "r²SCAN+rVV10 single point with band energies (18 atoms, 32 k-points, bands at 24 k-points): 9 s on 16 vCPUs (Intel Xeon).", "r²SCAN+rVV10 single point with band energies (18 atoms, 32 k-points, bands at 3 k-points): 22 s on 4 vCPUs (Intel Xeon).", "r²SCAN+rVV10+SOC single point with band energies (18 atoms, 18 k-points, bands at 6 k-points): 11 s on 16 vCPUs (AMD EPYC).", "Together these used 15 vCPU-minutes."]}}